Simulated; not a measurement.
{"formula": "Na2ZrSi2O7", "space_group": "P-1", "property": "elastic stiffness", "method": {"name": "r²SCAN, from the stresses under strains of about 1% with the atoms relaxed, at 0 K", "program": "dft", "known_error": "In our tests of r²SCAN on semiconductors and insulators without moments, the bulk modulus was typically 6% from the measured one (167 crystals), and the shear modulus 4%, mostly too high (57)."}, "notes": ["The constants are the independent ones, in Voigt's notation, with x along a and y in the plane of a and b.", "The first three moduli are a polycrystal's, as Hill's means of Reuss's and Voigt's bounds, and they give the sound speeds and the Debye temperature. The hydrostatic bulk modulus is a single crystal's, in the limit of zero pressure. The minimum conductivity is Cahill's estimate of what vibrations alone would carry in the same solid fully disordered, at high temperature, and isn't the crystal's.", "An elastically stable crystal can still have unstable vibrations.", "The remaining notes are on the crystal's structure and ground state.", "The gap in r²SCAN is typically 20 to 30% too narrow, by our tests."], "caution": "Some of these results are doubtful; see the notes after them.", "values": {"bulk_modulus_GPa": 59.2, "shear_modulus_GPa": 38.6, "young_modulus_GPa": 95.0, "poisson_ratio": 0.23, "elastically_stable": true, "elastic_constants_GPa": {"C11": 150, "C12": 50.6, "C13": 22.4, "C22": 129, "C23": 40.7, "C33": 156, "C44": 44.1, "C55": 44.9, "C66": 61.5, "C14": -25.2, "C15": 15.1, "C16": 10.5, "C24": 1.9, "C25": 7.5, "C26": 9.6, "C34": -13.7, "C35": 14.0, "C36": 12.8, "C45": 8.1, "C46": 23.4, "C56": -17.3}, "density_g_per_cm3": 3.4, "hydrostatic_bulk_modulus_GPa": 44.7, "bulk_modulus_bounds_GPa": [44.7, 73.7], "shear_modulus_bounds_GPa": [25.5, 51.6], "universal_anisotropy_index": 5.8, "bulk_over_shear_modulus": 1.54, "young_moduli_along_x_y_z_GPa": [80.0, 98.6, 109], "linear_compressibilities_along_x_y_z_per_TPa": [10.9, 2.62, 8.93], "longitudinal_sound_speed_km_per_s": 5.7, "transverse_sound_speed_km_per_s": 3.37, "mean_sound_speed_km_per_s": 3.73, "debye_temperature_K": 480, "minimum_lattice_thermal_conductivity_W_per_m_K": 1.3}, "measured": ["Measured: density 3.39 g/cm³ (parakeldyshite, single crystal).", "Measured: density 3.4 g/cm³ (parakeldyshite, synthetic, calculated from X-ray cell)."], "structure": {"cell": {"a": 5.436, "b": 6.579, "c": 8.836, "alpha": 71.28, "beta": 87.13, "gamma": 85.51}, "sites": [["Na", "2i", 0.2426, 0.382, 0.1009], ["Na", "2i", 0.2624, 0.153, 0.5052], ["Zr", "2i", 0.2824, 0.791, 0.2714], ["Si", "2i", 0.1806, 0.5618, 0.664], ["Si", "2i", 0.2737, 0.8509, 0.8542], ["O", "2i", 0.0327, 0.0083, 0.7943], ["O", "2i", 0.1036, 0.5042, 0.3235], ["O", "2i", 0.215, 0.6156, 0.8339], ["O", "2i", 0.2084, 0.7801, 0.5137], ["O", "2i", 0.3358, 0.7812, 0.0412], ["O", "2i", 0.3817, 0.3719, 0.6607], ["O", "2i", 0.4781, 0.0691, 0.2521]], "relaxed_in": "r²SCAN", "starting_structure": "a measured one from the Crystallography Open Database"}, "ground_state": {"method": "r²SCAN", "program": "dft", "energy_above_hull_meV_per_atom": 0, "magnetic_order": "none"}, "notes_on_the_results": {"notes": ["The crystal is so anisotropic that its polycrystal's moduli are only a rough guide."]}, "run_times": {"this_property": ["r²SCAN relaxation in a fixed cell for the elastic constants, 4 runs (24 atoms, 72 k-points, 6 steps): 4 s each on one H100 GPU, summing to 16 s.", "r²SCAN relaxation in a fixed cell for the elastic constants, 9 runs (24 atoms, 72 k-points): from 24 s (6 steps) to 39 s (4 steps) on 16 vCPUs, summing to 4.9 min.", "Together these used 79 vCPU-minutes and 16 s of an H100."]}}